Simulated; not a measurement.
{"title": "HF replacing OH on (*O)₂Si(OH)₂, with a neighbouring group of the surface as the proton's relay, on amorphous SiO₂ with 4.1 OH per nm², at site 2", "sort": "exchange of an end group", "process": "chemical etching, by neutral molecules or atoms in a vacuum, with no ions, light or solvent", "equation": "(*O)₂Si(OH)₂ + HF(g) → (*O)₂SiF(OH) + H₂O(g)", "notation": "A star marks an atom that is bound to the rest of the solid, a dot a dangling bond, and (g) one molecule or atom in the gas.", "surface": "amorphous SiO₂ with 4.1 OH per nm². The values are those of this slab's site 2 alone, and a glass's other sites can differ widely, even with the same formula.", "molecules": ["HF, hydrogen fluoride"], "series": [{"series": "A molecule breaks one of a surface atom's bonds (the etchant: HF; the surface: amorphous SiO₂ with 4.1 OH per nm²; the site: 2; the bond: to OH; the atom's end groups: (OH)₂; the atom's bonds to the solid: 2)", "what_changes": "the proton's relay", "here": "a group of the surface"}, {"series": "A molecule breaks one of a surface atom's bonds (the etchant: HF; the proton's relay: a group of the surface; the atom's end groups: (OH)₂; the atom's bonds to the solid: 2; the kind of bond: an end group's)", "what_changes": "the surface and its site", "here": "amorphous SiO₂ with 4.1 OH per nm²; site 2; (*O)₂Si(OH)₂; bond to OH"}], "method": {"slab": "The slab was cut from a glass that the learned potential PET-MAD-S 1.6 quenched from the melt, and that r²SCAN+rVV10 relaxed to zero stress. Its lower part is held, and the cut bonds there are capped with H or OH. That potential chose which silanols to condense, and annealed the top, and r²SCAN+rVV10 then chose among several forms. For this record DFT relaxed all but the 34 held atoms of the slab's 101 (Si₂₉H₁₂O₆₀), in a periodic cell of 12.05 by 12.04 Å at 91° (1.45 nm²) that is 25 Å high.", "dft": "Plane-wave PAW DFT, with a cutoff of 570 eV (around which the plane waves fade out), the Γ point alone, Gaussian smearing of 0.01 eV and a dipole correction. Each gas is one molecule in a box, at the same cutoff. Structures were converged on r²SCAN+rVV10's own forces, to 0.03 eV/Å unless a doubt says otherwise, by our optimiser, in which a learned potential only chooses the next point. Each energy is then a single point with a search for lower electronic states, magnetic ones included. The values in HSE06-D3(BJ), rev-vdW-DF2, RPBE and ωB97M-V are such single points on r²SCAN+rVV10's structures, and not those methods' own minima or saddles. RPBE has no dispersion term, so can put a state that dispersion binds, as it does a large adsorbed molecule, far too high.", "search": "Paths were searched with the potential PET-MAD (PET-MAD-S 1.6, learned from r²SCAN without spin), with D3(BJ) added. From 3 choices of reacting atoms it relaxed 181 poses with the bonds half made, tried to climb from 10 of them to saddles, and drove the bonds from 16 other starts, and found 18 paths, repeats included. 5 of the lowest paths were then tried in DFT. The record gives one that runs downhill from the gas if there is one, and otherwise the lowest, preferring those without side reactions. Each saddle has a negative curvature in DFT, and was followed down on both sides. A lower path, or another reaction altogether, may exist. Any barrier between the gas and the path's start wasn't searched for in DFT. Beside those counts, a second search from 25 new starts, with another learned potential, offered DFT two further paths. The lowest product was also sought by a second search, from new starts. Paths were only sought at the bonds that have a relay nearby, but products at any of the site's like bonds.", "clusters": "A value “on a cluster” is the slab's in ωB97M-V, plus the named method's less ωB97M-V's on H9FO5Si2, which is cut from each structure around the reacting atoms, with H on its 5 cut bonds. A gas is its own cluster. Those runs are the DFT code's, all-electron and scalar-relativistic, with the functionals in x2c-TZVPPall with added diffuse functions, and with no counterpoise correction. CCSD(T) is on restricted Hartree–Fock orbitals, with a frozen core and frozen natural orbitals, in x2c-TZVPPall, and MP2 adds the step to x2c-QZVPPall with diffuse functions, without extrapolating. Whatever the cluster leaves out, such as most of a molecule's binding by dispersion, stays the hybrid's. As a test of the cut, the change from r²SCAN+rVV10 to ωB97M-V in the barrier differs by 0.09 eV between cluster and slab, or 11% of that value. The lowest product has a cluster of its own, around its reacting atoms and any other changed bonds, which is cut from the surface before the step too. No test of that cut is given.", "zero_point_terms": "They are harmonic, from the vibrations of 12 atoms at and around the reacting bonds, with all the others held.", "warnings": "The optimiser's points go through the program's interface for dynamics, which can warn of a trajectory's energy whenever the search jumps to an unrelated structure. A real change of electronic state at a given structure shows against its single point, and is then listed as a doubt."}, "known_errors": ["Where 17 saddles from the same search were set against experiments, mostly for small molecules on silicon and metals, r²SCAN+rVV10's energy from the gas was off by 0.38 eV on average (70% of their mean size), and too low in 16. Against seven measured activation energies of eliminations from silanes, halodisilanes and germanes in the gas, r²SCAN+rVV10 with zero-point terms was off by 0.18 eV on average (8%), and missed our mark on the changes between like reactions (0.28 eV off, or about 100% of their mean size). On those molecules ωB97M-V (7%) and CCSD(T) (5%) met our marks. The highest step of one atom's removal didn't predict the measured activation energies of eight whole etches of Si and SiO₂, and missed our mark. Three of those, all by halogens or their atoms, had a stage for which no path to a stable product was found, and the other five were off by 0.8 eV on average (about 80%).", "In a random 44 steps with a whole barrier, a harder search from another seed moved that by a mean 0.04 eV (3%), and lowered no highest saddle by over 0.05 eV, but in two it found only a barrier 0.3 or 0.5 eV (5 or 48%) higher. Of eight with a partial or stray path, it lowered one by 1.05 eV (75% of those barriers' mean). Of 11 with no barrier, it gave a saddle in one. ", "Energies are electronic ones, extrapolated to no smearing, with no zero-point, thermal or entropy terms and no spin–orbit coupling. They hold for this slab and coverage, and the slab's size wasn't varied for this case."], "doubts": ["This is one patch of 1.5 nm² of one glass, whose sites differ from each other and from other patches'. It has strained small rings, and hollows about 5 Å deep."], "reacting_bonds": {"mechanism_searched": "The reacting Si atom gains F, and the O atom from which it parts gains H. The proton goes by way of a neighbouring group of the surface, which takes it and gives up one of its own.", "site_and_mechanism": "by a relay", "bonds_to_form": ["Si72–F102", "O98–H103", "O96–H99"], "bonds_to_break": ["F102–H103", "O98–H99", "Si72–O96"]}, "outcome": "Two saddles were found on the path.", "values": [{"quantity": "barrier", "definition": "The energy of saddle 1 less that of the adsorbed complex. It's the path's largest rise from a minimum to a later saddle. The path itself starts 0.31 eV above the latter, and no barrier between those two was calculated.", "eV": {"r²SCAN+rVV10": 0.84, "CCSD(T) on a cluster": 1.09, "HSE06-D3(BJ)": 0.99, "rev-vdW-DF2": 0.87, "RPBE": 1.06, "ωB97M-V": 0.98}, "agreement": "The slab's 4 methods with dispersion span 0.15 eV, or 18% of r²SCAN+rVV10's value.", "zero_point_term_to_add_eV": {"r²SCAN+rVV10": -0.06}}, {"quantity": "saddle's energy from the gas", "definition": "The energy of saddle 1 less that of the reactants apart. It's negative where the saddle lies below the gas's level.", "eV": {"r²SCAN+rVV10": 0.06, "CCSD(T) on a cluster": 0.39, "HSE06-D3(BJ)": 0.25, "rev-vdW-DF2": 0.13, "RPBE": 0.59, "ωB97M-V": 0.28}, "agreement": "The slab's 4 methods with dispersion agree on the sign, and span 0.22 eV. RPBE, without dispersion, has the same sign as r²SCAN+rVV10.", "zero_point_term_to_add_eV": {"r²SCAN+rVV10": 0.0}}, {"quantity": "reverse barrier", "definition": "The energy of saddle 1 less that of the path's end. It's the largest such rise on the way back from the path's end.", "eV": {"r²SCAN+rVV10": 0.46, "CCSD(T) on a cluster": 0.73, "HSE06-D3(BJ)": 0.45, "rev-vdW-DF2": 0.33, "RPBE": 0.42, "ωB97M-V": 0.64}, "agreement": "The slab's 4 methods with dispersion span 0.31 eV, or 67% of r²SCAN+rVV10's value.", "zero_point_term_to_add_eV": {"r²SCAN+rVV10": -0.08}}, {"quantity": "adsorption energy", "definition": "The energy of the adsorbed complex less that of the reactants apart. It's negative where the gas binds, before it reacts. Only places near the reacting sites were searched.", "eV": {"r²SCAN+rVV10": -0.78, "CCSD(T) on a cluster": -0.69, "HSE06-D3(BJ)": -0.74, "rev-vdW-DF2": -0.74, "RPBE": -0.46, "ωB97M-V": -0.7}, "agreement": "The slab's 4 methods with dispersion agree on the sign, and span 0.08 eV, or 10% of r²SCAN+rVV10's value. RPBE, without dispersion, has the same sign as r²SCAN+rVV10.", "zero_point_term_to_add_eV": {"r²SCAN+rVV10": 0.06}}, {"quantity": "reaction energy", "definition": "The energy of the products apart less that of the reactants apart. It's negative where the step releases energy. The surface after was relaxed from this path's end, and may not be in its lowest form.", "eV": {"r²SCAN+rVV10": -0.08, "CCSD(T) on a cluster": -0.09, "HSE06-D3(BJ)": -0.04, "rev-vdW-DF2": -0.05, "RPBE": -0.24, "ωB97M-V": -0.08}, "agreement": "The slab's 4 methods with dispersion agree on the sign, and span 0.04 eV. RPBE, without dispersion, has the same sign as r²SCAN+rVV10.", "zero_point_term_to_add_eV": {"r²SCAN+rVV10": -0.02}}, {"quantity": "reaction energy to the lowest product found", "definition": "The same equation's energy, to the lowest product of a separate search over sites and conformers, which a learned potential proposed and DFT relaxed. No path to that product was calculated. This case's series take this value. Its route or site: by a relay. In it Si72 is bonded to F102, O94, O70 and O60; O98 is bonded to H103 and Si74; F102 is bonded to Si72; H103 is bonded to O98.", "eV": {"r²SCAN+rVV10": -0.31, "CCSD(T) on a cluster": -0.3, "HSE06-D3(BJ)": -0.27, "rev-vdW-DF2": -0.27, "RPBE": -0.41, "ωB97M-V": -0.29}, "agreement": "The slab's 4 methods with dispersion agree on the sign, and span 0.04 eV, or 13% of r²SCAN+rVV10's value. RPBE, without dispersion, has the same sign as r²SCAN+rVV10."}, {"quantity": "reaction energy before anything leaves", "definition": "The energy of the path's end less that of the reactants apart.", "eV": {"r²SCAN+rVV10": -0.4, "CCSD(T) on a cluster": -0.33, "HSE06-D3(BJ)": -0.2, "rev-vdW-DF2": -0.2, "RPBE": 0.17, "ωB97M-V": -0.36}, "agreement": "The slab's 4 methods with dispersion agree on the sign, and span 0.20 eV, or 50% of r²SCAN+rVV10's value. RPBE, without dispersion, has the opposite sign to r²SCAN+rVV10.", "zero_point_term_to_add_eV": {"r²SCAN+rVV10": 0.09}}, {"quantity": "desorption energy of what leaves", "definition": "The energy of the products apart less that of the path's end. It includes the surface's relaxation afterwards, and no barrier to it was searched for. In r²SCAN+rVV10 its surface after the step lies 0.22 eV above the lowest product found, so a better way to the gas may need up to that much less.", "eV": {"r²SCAN+rVV10": 0.32, "CCSD(T) on a cluster": 0.24, "HSE06-D3(BJ)": 0.16, "rev-vdW-DF2": 0.14, "RPBE": -0.41, "ωB97M-V": 0.28}, "agreement": "The slab's 4 methods with dispersion agree on the sign, and span 0.18 eV, or 56% of r²SCAN+rVV10's value. RPBE, without dispersion, has the opposite sign to r²SCAN+rVV10.", "zero_point_term_to_add_eV": {"r²SCAN+rVV10": -0.1}}], "rate_constants": {"about": "log₁₀ of rates in s⁻¹ over one saddle at one site, by harmonic transition-state theory. Each takes its method's energies, and r²SCAN+rVV10's quantum vibrations of the atoms that the zero-point terms cover, with those under 50 cm⁻¹ raised to that. The spread is that of the methods with dispersion. It isn't the whole error, since tunnelling, other paths, anharmonic motion and the other atoms' entropy are left out. None is given where a barrier is too low for the theory, or from a molecule that the method binds by under 3kT. They haven't been checked against measurements, and aren't rates of growth or etching.", "tables": [{"of": "From the gas over saddle 1. It's for a free site and an ideal gas at 1 Torr, and holds while adsorbed molecules mostly desorb again. None is given where they would mostly fill the site.", "rates": [{"celsius": 250, "log10_per_second": {"r²SCAN+rVV10": 1.4, "CCSD(T) on a cluster": -1.8, "HSE06-D3(BJ)": -0.4, "rev-vdW-DF2": 0.8, "RPBE": -3.7, "ωB97M-V": -0.7}, "spread_in_decades": 3.2}, {"celsius": 600, "log10_per_second": {"r²SCAN+rVV10": 1.5, "CCSD(T) on a cluster": -0.4, "HSE06-D3(BJ)": 0.4, "rev-vdW-DF2": 1.1, "RPBE": -1.6, "ωB97M-V": 0.2}, "spread_in_decades": 1.9}]}, {"of": "From the adsorbed complex over saddle 1. The molecule can desorb instead, so this doesn't rank gases by how readily they react.", "rates": [{"celsius": 25, "log10_per_second": {"r²SCAN+rVV10": -1.5, "CCSD(T) on a cluster": -5.6, "HSE06-D3(BJ)": -4.0, "rev-vdW-DF2": -1.9, "RPBE": -5.1, "ωB97M-V": -3.8}, "spread_in_decades": 4.1}, {"celsius": 250, "log10_per_second": {"r²SCAN+rVV10": 3.9, "CCSD(T) on a cluster": 1.6, "HSE06-D3(BJ)": 2.5, "rev-vdW-DF2": 3.7, "RPBE": 1.9, "ωB97M-V": 2.6}, "spread_in_decades": 2.3}, {"celsius": 600, "log10_per_second": {"r²SCAN+rVV10": 6.8, "CCSD(T) on a cluster": 5.3, "HSE06-D3(BJ)": 5.9, "rev-vdW-DF2": 6.6, "RPBE": 5.5, "ωB97M-V": 6.0}, "spread_in_decades": 1.5}]}, {"of": "Backwards from the path's end over saddle 1. The molecule can desorb instead, so this doesn't rank gases by how readily they react.", "rates": [{"celsius": 25, "log10_per_second": {"r²SCAN+rVV10": 5.1, "CCSD(T) on a cluster": 0.7, "HSE06-D3(BJ)": null, "rev-vdW-DF2": null, "RPBE": null, "ωB97M-V": 2.1}}, {"celsius": 250, "log10_per_second": {"r²SCAN+rVV10": 7.4, "CCSD(T) on a cluster": 4.9, "HSE06-D3(BJ)": null, "rev-vdW-DF2": null, "RPBE": null, "ωB97M-V": 5.7}}]}]}, "states": {"about": "All of these are r²SCAN+rVV10's, unless a key names another method. An atom's number is its place in the cell, and a bonded neighbour is any atom within about 1.3 times the sum of the covalent radii, which at a saddle can be a mere contact. Energies count from the surface before the step, with any arriving gas far away. An imaginary wavenumber is from DFT's curvature along a direction that the optimiser's model gave, so its size is a lower limit. Stiff vibrations are the harmonic ones above 1300 cm⁻¹, of the atoms around the reacting bonds alone. A slab's gap and edges are those of the whole thin slab at its k-points, surface states and underside included, so they aren't the material's own. Where a molecule has no bound empty level, its LUMO is a state of its box. The dipole is the whole cell's, and is positive where its positive end is on top.", "in_order": [{"state": "the surface before the step", "is": "a minimum", "lengths_Å": {"O96–H99": 1.69, "O98–H99": 0.98, "Si72–O96": 1.63}, "stiff_vibrations_per_cm": [3475, 3636, 3652], "bonded_neighbours_Å": {"Si72": "O94 1.60, O96 1.63, O70 1.64, O60 1.64", "O96": "H97 0.97, Si72 1.63", "O98": "H99 0.98, Si74 1.59", "H99": "O98 0.98"}, "bader_charges_e": {"Si72": 3.34, "O96": -1.46, "O98": -1.49, "H99": 0.66}, "gap_eV": {"r²SCAN+rVV10": 6.22, "HSE06-D3(BJ)": 7.34}, "band_edges_from_the_vacuum_eV": {"r²SCAN+rVV10": {"highest_filled": -8.15, "lowest_empty": -1.93}, "HSE06-D3(BJ)": {"highest_filled": -9.09, "lowest_empty": -1.75}}, "dipole_e_Å": -0.49}, {"state": "the arriving gas", "is": "a molecule of HF", "lengths_Å": {"F102–H103": 0.92}, "stiff_vibrations_per_cm": [4095], "bonded_neighbours_Å": {"F102": "H103 0.92", "H103": "F102 0.92"}, "bader_charges_e": {"F102": -0.72, "H103": 0.72}, "homo_lumo_gap_eV": {"r²SCAN+rVV10": 9.73, "HSE06-D3(BJ)": 10.74}}, {"state": "the adsorbed complex", "is": "a minimum off the path, the lowest that was found with the gas whole, which may lie at another site", "energy_eV": -0.78, "lengths_Å": {"F102–H103": 0.97, "H103–O100": 1.54, "F102–H93": 1.75}, "stiff_vibrations_per_cm": [3140, 3474, 3675, 3878], "bonded_neighbours_Å": {"H93": "O92 0.97", "O100": "H101 0.98, Si79 1.64", "F102": "H103 0.97", "H103": "F102 0.97"}, "bader_charges_e": {"H93": 0.66, "O100": -1.47, "F102": -0.78, "H103": 0.74, "sum over the atoms from the gas": -0.04}, "gap_eV": {"r²SCAN+rVV10": 6.38, "HSE06-D3(BJ)": 7.52}, "dipole_e_Å": -0.44}, {"state": "the path's start", "is": "a minimum", "energy_eV": -0.47, "lengths_Å": {"Si72–F102": 3.7, "O98–H103": 1.59, "O96–H99": 1.79, "F102–H103": 0.96, "O98–H99": 0.98, "Si72–O96": 1.64}}, {"state": "saddle 1", "is": "a saddle", "energy_eV": 0.06, "lengths_Å": {"Si72–F102": 1.95, "O98–H103": 1.17, "O96–H99": 1.37, "F102–H103": 1.21, "O98–H99": 1.08, "Si72–O96": 1.69}, "angles_deg": {"H103–F102–Si72": 115, "O96–Si72–F102": 80, "F102–H103–O98": 160, "H99–O98–H103": 84, "O98–H99–O96": 154, "Si72–O96–H99": 124}, "imaginary_wavenumber_per_cm": 591, "stiff_vibrations_per_cm": [1312, 1415, 1656, 2247, 3394, 3851], "bonded_neighbours_Å": {"Si72": "O94 1.65, O60 1.65, O96 1.69, O70 1.69, F102 1.95", "O96": "H97 0.98, Si72 1.69", "O98": "H99 1.08, H103 1.17, Si74 1.66", "H99": "O98 1.08", "F102": "H103 1.21, Si72 1.95", "H103": "O98 1.17, F102 1.21"}, "bader_charges_e": {"Si72": 3.35, "O96": -1.45, "O98": -1.45, "H99": 0.66, "F102": -0.81, "H103": 0.68}, "gap_eV": {"r²SCAN+rVV10": 6.35, "HSE06-D3(BJ)": 7.44}, "dipole_e_Å": -0.22}, {"state": "intermediate 1", "is": "a minimum", "energy_eV": -0.4, "lengths_Å": {"Si72–F102": 1.69, "O98–H103": 0.97, "O96–H99": 1.0, "F102–H103": 2.08, "O98–H99": 1.56, "Si72–O96": 1.79}}, {"state": "saddle 2", "is": "a saddle", "energy_eV": -0.29, "lengths_Å": {"Si72–F102": 1.61, "O98–H103": 0.96, "O96–H99": 0.98, "F102–H103": 2.06, "O98–H99": 1.78, "Si72–O96": 2.27}, "angles_deg": {"H103–F102–Si72": 141, "O96–Si72–F102": 76, "F102–H103–O98": 124, "H99–O98–H103": 93, "O98–H99–O96": 160, "Si72–O96–H99": 104}, "imaginary_wavenumber_per_cm": 99, "stiff_vibrations_per_cm": [1689, 3492, 3600, 3827, 3835], "bonded_neighbours_Å": {"Si72": "F102 1.61, O70 1.62, O60 1.63, O94 1.67, O96 2.27", "O96": "H97 0.97, H99 0.98, Si72 2.27", "O98": "H103 0.96, Si74 1.63", "H99": "O96 0.98", "F102": "Si72 1.61", "H103": "O98 0.96"}, "bader_charges_e": {"Si72": 3.36, "O96": -1.25, "O98": -1.44, "H99": 0.62, "F102": -0.88, "H103": 0.63}, "gap_eV": {"r²SCAN+rVV10": 6.31, "HSE06-D3(BJ)": 7.38}, "dipole_e_Å": -0.21}, {"state": "the path's end", "is": "a minimum", "energy_eV": -0.4, "lengths_Å": {"Si72–F102": 1.58, "O98–H103": 0.96, "O96–H99": 0.97, "F102–H103": 1.89, "O98–H99": 2.04, "Si72–O96": 3.0}, "stiff_vibrations_per_cm": [1660, 3710, 3808, 3831, 3847], "bonded_neighbours_Å": {"Si72": "F102 1.58, O70 1.59, O60 1.62, O94 1.63", "O96": "H97 0.96, H99 0.97", "O98": "H103 0.96, Si74 1.62", "H99": "O96 0.97", "F102": "Si72 1.58", "H103": "O98 0.96"}, "bader_charges_e": {"Si72": 3.36, "O96": -1.19, "O98": -1.45, "H99": 0.6, "F102": -0.87, "H103": 0.64}, "gap_eV": {"r²SCAN+rVV10": 5.86, "HSE06-D3(BJ)": 7.0}, "dipole_e_Å": -0.14}, {"state": "the surface after the step", "is": "a minimum", "lengths_Å": {"Si72–F102": 1.58, "O98–H103": 0.96, "F102–H103": 1.79}, "stiff_vibrations_per_cm": [3844, 3859], "bonded_neighbours_Å": {"Si72": "F102 1.58, O70 1.60, O60 1.62, O94 1.63", "O98": "H103 0.96, Si74 1.60", "F102": "Si72 1.58", "H103": "O98 0.96"}, "bader_charges_e": {"Si72": 3.36, "O98": -1.46, "F102": -0.87, "H103": 0.65}, "gap_eV": {"r²SCAN+rVV10": 6.18, "HSE06-D3(BJ)": 7.29}, "band_edges_from_the_vacuum_eV": {"r²SCAN+rVV10": {"highest_filled": -8.06, "lowest_empty": -1.88}, "HSE06-D3(BJ)": {"highest_filled": -8.99, "lowest_empty": -1.7}}, "dipole_e_Å": -0.42}, {"state": "the leaving gas", "is": "a molecule of H₂O", "lengths_Å": {"O96–H99": 0.96}, "stiff_vibrations_per_cm": [1642, 3809, 3913], "bonded_neighbours_Å": {"O96": "H99 0.96, H97 0.96", "H99": "O96 0.96"}, "bader_charges_e": {"O96": -1.14, "H99": 0.57}, "homo_lumo_gap_eV": {"r²SCAN+rVV10": 7.22, "HSE06-D3(BJ)": 7.97}}]}, "structures": {"about": "Positions in Å of the reacting groups and the atoms that hold them, with the vacuum along +z. The minima and saddles are r²SCAN+rVV10's. The slab is periodic in its plane, so two bonded atoms may be printed a cell apart.", "the path's start": "O60 7.99 5.92 13.05; O70 9.67 6.92 14.84; Si72 8.42 5.90 14.61; Si74 7.34 1.90 14.82; O94 7.23 6.39 15.56; O96 8.97 4.40 14.99; H97 9.87 4.38 15.36; O98 7.15 2.87 16.13; H99 7.86 3.54 16.11; F102 5.28 4.57 16.06; H103 5.89 3.83 16.14", "saddle 1": "O60 7.95 5.97 13.16; O70 9.63 7.00 14.78; Si72 8.14 6.19 14.78; Si74 7.33 1.94 14.76; O94 7.32 7.46 15.44; O96 8.72 4.89 15.69; H97 9.68 4.89 15.86; O98 7.13 3.13 15.91; H99 7.99 3.77 15.97; F102 6.47 5.20 15.03; H103 6.61 4.08 15.46", "saddle 2": "O60 8.01 6.02 13.15; O70 9.79 6.84 15.10; Si72 8.29 6.36 14.73; Si74 7.36 1.87 14.80; O94 7.56 7.84 15.00; O96 9.27 4.32 14.82; H97 10.16 4.30 15.21; O98 7.40 2.83 16.11; H99 8.72 3.82 15.46; F102 7.32 5.52 15.70; H103 6.79 3.58 16.15", "the path's end": "O60 8.01 6.07 13.18; O70 9.78 6.80 15.10; Si72 8.26 6.49 14.72; Si74 7.41 1.88 14.82; O94 7.46 7.86 15.11; O96 9.76 3.89 14.92; H97 10.66 3.71 15.20; O98 7.45 2.78 16.16; H99 9.23 3.66 15.70; F102 7.60 5.39 15.65; H103 7.05 3.64 16.13"}, "run_times": ["search for the step's paths with the learned potential PET-MAD and D3(BJ) (103 atoms): 3,718 s on 16 vCPUs (AMD EPYC).", "starts for a second search with the learned potential PET-MAD and D3(BJ) (103 atoms): 494 s on 8 vCPUs (AMD EPYC).", "searches for saddles and their ends with a learned potential, and not DFT (103 atoms): 27 s on one shared H100.", "single points on a second search's paths with the learned potential PET-MAD and D3(BJ) (103 atoms): 316 s on 4 vCPUs (AMD EPYC).", "r²SCAN+rVV10 relaxation, with the learned potential PET-MAD choosing the steps, 13 runs (100 to 103 atoms): 33 to 118 s each on 16 vCPUs (AMD EPYC, Intel Xeon).", "r²SCAN+rVV10 single point, with a search for lower electronic states, 18 runs (100 to 103 atoms): 45 to 84 s each on 16 vCPUs (AMD EPYC, Intel Xeon).", "r²SCAN+rVV10 relaxation of a molecule in the DFT code, with the learned potential PET-MAD choosing the steps, 2 runs (2 to 3 atoms): 11 to 18 s each on 8 vCPUs (AMD EPYC).", "r²SCAN+rVV10 single point of a molecule in the DFT code, with a search for lower electronic states, 2 runs (2 to 3 atoms): 17 to 21 s each on 8 vCPUs (AMD EPYC).", "r²SCAN+rVV10 search for saddles and their ends in the DFT code, with the learned potential PET-MAD choosing the steps (103 atoms): 973 s on 16 vCPUs (AMD EPYC).", "search for the lowest product with the learned potential PET-MAD and D3(BJ), 2 runs (103 atoms): 365 to 754 s each on 16 vCPUs (AMD EPYC, Intel Xeon).", "first guesses at the step's saddles with the learned potential PET-MAD and D3(BJ) (103 atoms): 278 s on 16 vCPUs (Intel Xeon).", "relaxations with a learned potential, and not DFT (100 atoms): 14 s on one shared H100.", "checks of the proposed structures with the learned potential PET-MAD and D3(BJ) (103 atoms): 99 s on 8 vCPUs (Intel Xeon).", "rev-vdW-DF2 single point, with a search for lower electronic states, 2 runs (100 to 101 atoms): 26 to 38 s each on 16 vCPUs (AMD EPYC).", "RPBE single point, with a search for lower electronic states, 2 runs (100 to 101 atoms): 19 to 33 s each on 16 vCPUs (AMD EPYC).", "HSE06-D3(BJ) single point, with a search for lower electronic states, 2 runs (100 to 101 atoms): 153 to 164 s each on 16 vCPUs (AMD EPYC).", "ωB97M-V single point, with a search for lower electronic states, 2 runs (100 to 101 atoms): 463 to 512 s each on 16 vCPUs (AMD EPYC).", "rev-vdW-DF2 single point of a molecule in the DFT code, with a search for lower electronic states, 2 runs (2 to 3 atoms): 9 to 12 s each on 8 vCPUs (AMD EPYC).", "RPBE single point of a molecule in the DFT code, with a search for lower electronic states, 2 runs (2 to 3 atoms): 6 to 8 s each on 8 vCPUs (AMD EPYC).", "HSE06-D3(BJ) single point of a molecule in the DFT code, with a search for lower electronic states, 2 runs (2 to 3 atoms): 12 to 14 s each on 8 vCPUs (AMD EPYC).", "ωB97M-V single point of a molecule in the DFT code, with a search for lower electronic states, 2 runs (2 to 3 atoms): 30 to 35 s each on 8 vCPUs (AMD EPYC).", "rev-vdW-DF2 single points on 5 structures in the DFT code, with a search for lower electronic states (103 atoms): 327 s on 16 vCPUs (Intel Xeon).", "RPBE single points on 5 structures in the DFT code, with a search for lower electronic states (103 atoms): 95 s on 16 vCPUs (AMD EPYC).", "HSE06-D3(BJ) single points on 5 structures in the DFT code, with a search for lower electronic states (103 atoms): 62 s on one H200.", "ωB97M-V single points on 5 structures in the DFT code, with a search for lower electronic states (103 atoms): 100 s on one H200.", "r²SCAN+rVV10 force constants by finite differences in the DFT code, 6 runs (100 to 103 atoms): 526 to 1,523 s each on 16 vCPUs (AMD EPYC, Intel Xeon).", "r²SCAN+rVV10 force constants by finite differences in the DFT code, 2 runs (2 to 3 atoms): 25 to 39 s each on 8 vCPUs (AMD EPYC).", "single points of a molecule or a capped cluster in HSE06-D3(BJ), ωB97M-V, r²SCAN+rVV10, in a triple-zeta basis, in the DFT code, 9 runs (2 to 17 atoms): 3 to 23 s each on 8 vCPUs (AMD EPYC, AMD EPYC 9755, Intel Xeon).", "CCSD(T) of a molecule or a capped cluster in a triple-zeta basis, with MP2 in a quadruple-zeta one, in the DFT code, 7 runs (14 to 17 atoms): 34 to 102 s each on 16 vCPUs (AMD EPYC, AMD EPYC 9755).", "CCSD(T) of a molecule or a capped cluster in a triple-zeta basis, with MP2 in a quadruple-zeta one, in the DFT code, 2 runs (2 to 3 atoms): 4 to 5 s each on 8 vCPUs (AMD EPYC)."]}